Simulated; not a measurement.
{"step": "BF3* → BF2* + F*", "face": "Rh(100)", "about": "Part of a network of reactions for the thermal atomic layer deposition of Rh on itself. The slab was cut from the crystal at rev-vdW-DF2's lattice (a = 3.811 Å), and is 7.6 Å thick, with its lowest 60% of atoms held. In rev-vdW-DF2 its surface energy is 14% above that of the lowest face that was tried, (111). In rev-vdW-DF2's tests of this slab with Cl, CO and an adatom, a finer k-mesh than the energies' moved an energy of adsorption by up to 0.01 eV (0.6%), a wider cell (where the site was the same) by 0.007 eV (0.4%), and more held layers by 0.02 eV (1.1%), where the percentages are of those energies' mean size.", "method": "Plane-wave PAW DFT in our DFT code. rev-vdW-DF2 made the structures and vibrations, from starts that learned potentials proposed, and r²SCAN+rVV10, optB88-vdW and RPBE are single points on those structures. optB88-vdW is close kin to rev-vdW-DF2, so their agreement shows little, and RPBE has no dispersion, so it binds large fragments too weakly. A star marks what is adsorbed. Each fragment is alone in its cell on a clean face, where a film that grows is crowded and rough. Energies are electronic, with no zero-point energy unless they say so. The slab is Rh80, with its lowest 48 atoms held, in a cell of 1.16 nm² by 22.5 Å, with a dipole correction. Its k-mesh is 2×2 shifted for structures and 3×3 for energies, which are extrapolated from a Gaussian smearing of 0.2 eV. Each energy had a search for lower electronic states. rev-vdW-DF2's also tested for a magnet, and the other methods have spin only where it found one. Wavenumbers are with the slab held still, so by the reduced mass the stretch of a bond to one of its atoms is too low, by up to about half where that atom is much the lighter. Reactants and products are each at their lowest found, and apart, from runs that aren't among those timed here. Free molecules and solids were relaxed in rev-vdW-DF2 too, in cells and meshes of their own, and each method has one cutoff for them and the slab. Atoms count as bonded within 1.22 times the sum of their covalent radii plus 0.1 Å, and hollows of different stacking aren't told apart.", "search": "The learned potential PET-MAD began 18 scans and 40 guesses with the bonds half made, and refined the lowest, which it also tried at 24 other places. Another learned potential climbed from 32 copies of the lowest tops. DFT tried 3 of the lowest paths, and a lower one may exist. Moves between sites and conformers are taken to be faster than the step. One calculator jumped between all these structures, which is the likely cause of any warning on its trajectory's energy.", "known_errors": ["Against 15 barriers of small molecules on Ru, Rh, Ir and NiAl, derived from measurements (three are those of functionals that match molecular beams, one of them RPBE), the mean absolute error was 0.41 eV (46% of the mean size) in rev-vdW-DF2, 0.50 (55%) in r²SCAN+rVV10, 0.35 (39%) in optB88-vdW and 0.16 (18%) in RPBE. On average rev-vdW-DF2 put the 7 from the gas 0.56 eV (77%) too low, the 5 splittings on the surface 0.29 eV (31%) too low and the 3 recombinations 0.28 eV (22%) too high. In rev-vdW-DF2, 29 differences between them of over 0.2 eV (0.87 on average) were 58% off, and 86% had the right sign. So rev-vdW-DF2 missed our pass mark (0.2 eV and 25%, with differences under 50% off and 85% right in sign). RPBE met it. Trends between faces are barely tested. No measured case had a halogen, a precursor or a large ligand, or was on Mo or a silicide.", "A random 162 steps were searched again on PET-MAD alone, about three times as hard and from another seed. In rev-vdW-DF2 its top was over 0.1 eV lower (about 14% of a typical barrier) in 24, and that much higher in 11. Only 10 of the lower ones were converged saddles that lead to the products, and those were at most 0.5 eV lower.", "As a test of the program alone, VASP made r²SCAN+rVV10 single points on the same structures for 1099 steps of smaller fragments without spin. Its barriers differed from our DFT code's by a mean 0.004 eV (0.6% of their mean size), and by at most 0.03."], "outcome": "The top is a saddle that was converged on DFT's forces, with a negative curvature along its mode. DFT relaxations from its two sides gave the structures before and after it. Those could stop at 0.05 eV/Å, so either may be a shelf and no true minimum.", "top_above_the_reactants_eV": {"rev-vdW-DF2": 0.74, "r²SCAN+rVV10": 0.57, "optB88-vdW": 0.75, "RPBE": 1.14, "range": "0.57 eV, 71% of their mean size (0.18 eV without RPBE)"}, "top_above_the_free_molecule_eV": {"rev-vdW-DF2": 0.54, "r²SCAN+rVV10": 0.25, "optB88-vdW": 0.48, "RPBE": 1.24, "range": "0.99 eV, 158% of their mean size (0.29 eV without RPBE)", "signs": "agree"}, "reaction_energy_eV": {"rev-vdW-DF2": 0.54, "r²SCAN+rVV10": 0.36, "optB88-vdW": 0.56, "RPBE": 0.88, "range": "0.52 eV, 89% of their mean size (0.20 eV without RPBE)", "signs": "agree"}, "rates": {"about": "By transition-state theory, at kT/h over the highest in free energy of the top and the two sides, with no tunnelling, diffusion or count of equivalent paths. Where two fragments meet, a constant is per site, and is to be multiplied by both coverages. The adsorbate's atoms vibrate harmonically on a rigid slab, with imaginary modes and those under 50 cm⁻¹ raised to that, which understates the entropy of what is loosely bound.", "°C": [200, 300, 400], "forward": {"rev-vdW-DF2_zero_point_change_to_the_top_eV": -0.07, "rev-vdW-DF2_prefactor_over_the_top_at_300_°C_per_s": "1.3e+11", "log10_rate_constant_per_s": {"rev-vdW-DF2": [3.9, 5.2, 6.1], "r²SCAN+rVV10": [5.7, 6.7, 7.4], "optB88-vdW": [3.8, 5.1, 6.0], "RPBE": [-0.4, 1.7, 3.1], "range": [6.1, 5.0, 4.3], "range_without_RPBE": [1.9, 1.6, 1.4]}}, "backward": {"rev-vdW-DF2_zero_point_change_to_the_top_eV": 0.01, "rev-vdW-DF2_prefactor_over_the_top_at_300_°C_per_s": "1.5e+12", "log10_rate_constant_per_s": {"rev-vdW-DF2": [9.9, 10.3, 10.6], "r²SCAN+rVV10": [9.8, 10.2, 10.5], "optB88-vdW": [10.1, 10.5, 10.7], "RPBE": [9.3, 9.8, 10.1], "range": [0.8, 0.7, 0.6], "range_without_RPBE": [0.3, 0.3, 0.2]}}, "from_the_gas": {"about": "Of an ideal gas that is trapped at every collision, and then either leaves or takes this step, on 15 sites a nm².", "collisions_per_site_and_s_at_10_Pa": [9800.0, 8900.0, 8200.0], "log10_chance_per_collision": {"rev-vdW-DF2": [-8.9, -7.8, -7.0], "r²SCAN+rVV10": [-5.8, -5.2, -4.8], "optB88-vdW": [-8.3, -7.3, -6.5], "RPBE": [-16.3, -13.9, -12.2], "range": [10.5, 8.7, 7.4], "range_without_RPBE": [3.1, 2.6, 2.2]}}}, "in_rev-vdW-DF2": {"apart": {"BF3*": "no bond to the slab", "F*": "F to 2 Rh", "BF2*": "B to 2 Rh"}, "along_the_path": {"before": {"eV_against_the_top_on_the_structures_mesh": -0.72, "parting_F1–B2_Å": 1.32, "bonded": "no bond to the slab"}, "top": {"eV_against_the_top_on_the_structures_mesh": 0.0, "parting_F1–B2_Å": 2.07, "bonded": "F to 2 Rh; B to 1 Rh"}, "after": {"eV_against_the_top_on_the_structures_mesh": -0.19, "parting_F1–B2_Å": 4.26, "bonded": "F to 2 Rh; B to 2 Rh"}}, "at_the_top": {"bonds_to_the_slab_Å": {"F1–Rh(s)": [2.17, 2.19], "B2–Rh(s)": [2.1]}, "own_bonds_Å": {"B2–F3": 1.33, "B2–F4": 1.36}, "bader_charge_e": -0.53, "bader_charges_e": {"F1": -0.64, "B2": 1.78, "F3": -0.83, "F4": -0.83}, "work_function_eV": {"clean": 5.37, "with_it": 5.8}, "d_band_centre_of_the_bonded_atoms_when_clean_eV": -1.69, "largest_move_of_a_slab_atom_Å": 0.08, "wavenumbers_cm-1": "221i 50 79 117 171 214 242 273 424 544 1026 1235", "structure_Å": "F1 0.00 0.00 1.69; B2 0.72 -1.92 1.98; F3 1.68 -1.60 2.85; F4 -0.44 -2.39 2.50; Rh(s) 1.39 0.27 0.04; Rh(s) -1.43 0.28 0.05; Rh(s) 1.29 -2.42 0.03"}}, "notes": ["No barrier was sought between the gas and its adsorbed state."], "run_times": ["a search for a fragment's poses with the learned potential PET-MAD (84 atoms): 576 s on 16 vCPUs (Intel Xeon).", "a search for a step's saddles with the learned potential PET-MAD (84 atoms): 1,028 s on 16 vCPUs (Intel Xeon).", "rev-vdW-DF2 search for a saddle and its ends in our DFT code, with the learned potential PET-MAD choosing the steps (84 atoms): 2,623 s on 16 vCPUs (Intel Xeon).", "rev-vdW-DF2 relaxation of a slab in our DFT code (80 atoms): 67 s on 16 vCPUs (Intel Xeon).", "rev-vdW-DF2 single point on a slab in our DFT code, with a search for lower electronic states, 3 runs (80 to 84 atoms): 26 to 531 s each on 16 vCPUs (AMD EPYC).", "r²SCAN+rVV10 single point on a slab in our DFT code, with a search for lower electronic states, 2 runs (80 to 84 atoms): 224 to 309 s each on 16 vCPUs (AMD EPYC, Intel Xeon).", "optB88-vdW single point on a slab in our DFT code, with a search for lower electronic states, 2 runs (80 to 84 atoms): 98 to 177 s each on 16 vCPUs (Intel Xeon).", "RPBE single point on a slab in our DFT code, with a search for lower electronic states, 2 runs (80 to 84 atoms): 41 to 126 s each on 16 vCPUs (Intel Xeon).", "searches for saddles and their ends with a learned potential, and not DFT (84 atoms): 13 s on one shared H100.", "rev-vdW-DF2 force constants of an adsorbate by finite differences in our DFT code (84 atoms): 575 s on 16 vCPUs (Intel Xeon)."]}